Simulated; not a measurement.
{"formula": "ThCl4", "space_group": "I4_1/amd", "property": "point defect", "of": {"defect": "La on Th's site"}, "method": {"name": "DD-RSH-CAM supercell at one k-point, with the atoms held where r²SCAN+rVV10 left them after a search in PBEsol, and corrected for its size", "program": "VASP 6.6.1, with our DFT code for the band gap and the permittivities, and pydefect 0.10.1 for the correction", "known_error": "Four deep acceptors' levels were 0.4 to 1.2 eV deeper than measured."}, "notes": ["Charges from +1 to −1 were calculated, in a supercell of 50 atoms whose images lie 11.3 Å apart. There, at one mean-value k-point, away from Γ, VASP relaxed ten defect structures with PBEsol, and then, with r²SCAN+rVV10, the best at each charge that the defect held. A relaxation stops, often at its first step in the second functional, once it is predicted to gain under 4 meV more in the first or 8 meV in the second, and that gain is counted. One that runs out of steps may have up to 50 meV left. The size correction (after Kumagai and Oba) uses a static permittivity of 6.5 to 11.2 by axis.", "Only the nearest neighbours are listed, so longer bonds may be left out.", "The remaining notes are on the crystal's structure and ground state.", "A real form can lie above another if it is made at high pressure or temperature. DFT can also misrank two forms, as r²SCAN puts rutile above anatase, and hcp Co above bcc.", "The gap of a halide in r²SCAN+rVV10 is typically 25 to 35% too narrow, by our tests.", "With spin–orbit coupling a gap in r²SCAN+rVV10 is usually too narrow, so it needn't be nearer the real one than the gap without."], "caution": "Some of these results are doubtful; see the notes after them.", "structure": {"origin_choice": 2, "cell": {"a": 8.508, "c": 7.46}, "sites": [["Th", "4a", 0, 0.75, 0.125], ["Cl", "16h", 0, 0.0629, 0.2024]], "relaxed_in": "r²SCAN+rVV10", "starting_structure": "a measured one from the Crystallography Open Database"}, "values": {"host_band_gap_eV": 6.77, "stable_charges": [0, -1], "further_charges_may_be_stable": true, "transition_levels": [{"charges": "0/-1", "above_valence_band_eV": 1.38, "below_conduction_band_eV": 5.39}]}, "ground_state": {"method": "r²SCAN+rVV10", "program": "our DFT code", "energy_above_hull_meV_per_atom": 14, "magnetic_order": "none"}, "notes_on_the_results": {"notes": ["VASP then ran DD-RSH-CAM on three of the defect's structures and on the perfect cell, with the atoms held. Those are the states that were stable in r²SCAN or might become so, with any other spin that lay lowest in PBEsol but that neither of the two could hold, and the hybrid hasn't tested any other charge. The valence-band top is the perfect cell's highest level, moved by r²SCAN's step from its k-point to the true top, and the gap of 6.8 eV is DD-RSH-CAM's by our DFT code. These values leave out spin–orbit coupling, which narrows the ground state's gap by 0.13 eV. DD-RSH-CAM's share of exact exchange falls from 100% at short range to 28% at long range, which is the inverse of the crystal's electronic permittivity, and is half way between at 0.4 Å. Where a band edge is made of f levels, DD-RSH-CAM's gap can be far too wide. In our tests of CeO₂ and ThO₂, whose f shells are empty, it is 5.0 and 7.3 eV, where HSE06 gives 3.6 and 6.1.", "As the Fermi level rises through the gap, the defect's charge goes from 0 to −1. (0/−1) lies 1.38 eV above the valence-band top and 5.39 eV below the conduction-band bottom. No positive state was found to be stable in the gap (but no starting structure put a second hole into the first one's distortion).", "Counting from the valence-band top, the study from r²SCAN+rVV10's energies, in HSE06's gap of 5.3 eV, has (0/−1) at 1.22 eV. That puts (0/−1) 4.10 eV below HSE06's conduction-band bottom. That study's energy at a charge of 0 isn't plain r²SCAN's, whose self-interaction tends to spread a carrier. The trapped hole's energy is taken from its orbital, as calculated in the same structure without that carrier.", "At a charge of −1, it has 8 Cl at 2.79 to 3.00 Å, where Th had 8 Cl at 2.72 to 2.92 Å. At a charge of 0, with one unpaired electron and 96% of the atoms' spin on two Cl, it has 8 Cl at 2.68 to 3.13 Å, where Th had 8 Cl at 2.72 to 2.92 Å, and lies 0.4 Å off the site.", "With self-interaction taken out, the study in r²SCAN traps a hole 1.22 eV from the valence-band top, at a charge of 0. Methods can differ by half an eV or more on such a carrier, even on one structure.", "Where La has a partly filled d or f shell, its levels are less sure, since its structures and spins come from semilocal functionals, and a hybrid too can misplace such a shell. Much of the conduction-band bottom lies on Th, whose 5f levels r²SCAN+rVV10 misplaces, so the defect's levels are less sure than usual.", "The remaining notes are on the crystal's structure and ground state.", "The crystal lies 14 meV per atom above another structure of this formula, one from the Materials Project in space group I4_1/a."]}, "run_times": {"this_property": ["Our DFT code, r²SCAN DFPT permittivity and Born charges with their ground state (10 atoms, 32 k-points, further k-points of its own for the field's response): 18 s on 4 vCPUs (AMD EPYC).", "Our DFT code, RPA@r²SCAN dielectric matrix at one q-point with its ground state (10 atoms, 3 k-points, 1,126 empty bands, 150 eV screening cutoff): 14 s on 16 vCPUs (AMD EPYC).", "Our DFT code, DD-RSH-CAM single point (10 atoms, 3×3×3 k-mesh): 17 s on 16 vCPUs (AMD EPYC).", "Our DFT code, DD-RSH-CAM's screened stand-in single point with band energies, 2 runs (10 atoms, 3×3×3 k-mesh): 22 s (bands at 1 k-point) and 59 s (bands at 2 k-points) on 16 vCPUs.", "Our DFT code, r²SCAN single point, 2 runs (10 atoms): 5 s (32 k-points) and 11 s (144 k-points) on 4 vCPUs (AMD EPYC).", "Our DFT code, r²SCAN single point with band energies, 3 runs (10 atoms, 32 k-points): from 6 s (bands at 17 k-points) to 11 s (bands at 18 k-points) on 4 vCPUs (AMD EPYC), summing to 25 s.", "Our DFT code, HSE06 single point with band energies, 2 runs (10 atoms, 3×3×3 k-mesh): 25 s (bands at 1 k-point) and 33 s (bands at 2 k-points) on 16 vCPUs (AMD EPYC).", "Our DFT code, r²SCAN single point with band energies (10 atoms, 4×4×4 k-mesh, bands at 4 k-points): 8 s on 4 vCPUs (AMD EPYC).", "Our DFT code, r²SCAN DFPT Γ-point phonons, permittivity and Born charges with their ground state (10 atoms, 32 k-points, further k-points of its own for the field's response): 18 s on 16 vCPUs (AMD EPYC).", "pydefect, finite-size charge corrections, 15 runs: 2 to 3 s each on 4 vCPUs, summing to 31 s.", "Its runs, timed or not, include those on the perfect crystal, and the semilocal search for the defect's structures."]}}